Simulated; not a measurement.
{"formula": "Y2MgPd5Zn2", "space_group": "P4/mbm", "property": "relaxed structure and formation energy", "method": {"name": "r²SCAN", "program": "dft", "known_error": "On alloys and other crystals with few anions or none in our tests, it missed measured formation enthalpies by 0.05 eV per atom and volumes by 1.5% on average. Its competing phases and elements may have used any of our builds. Put on one zero, their energies agreed within 0.13 meV per atom in nine of ten, but about one magnetic run in fifty ended in another state."}, "notes": ["A learned potential took the relaxation's first steps, and DFT finished it. No distortion of lower symmetry was looked for, except any that an order of spins or orbitals brings, so the crystal may be unstable against one.", "The hull is built from a list of measured and predicted phases of these elements, in the same method. Most of those were relaxed by a learned potential and then loosely by DFT, which in a few left the potential's cell as it was.", "In our tests the cohesive energies of 22 transition metals missed by 0.4 eV per atom on average, and a compound carries its elements' errors in proportion.", "The states at the Fermi level are averaged over about 0.1 eV.", "A label such as Pd1 counts that element's sites, in the structure's order.", "Our list of phases has no other structure of this formula, so none was compared."], "values": {"formation_energy_eV_per_atom": -0.724, "energy_above_hull_meV_per_atom": 75, "cohesive_energy_eV_per_atom": 4.06, "band_gap_eV": 0.0, "states_at_fermi_level_per_eV_per_atom": 0.44, "unenhanced_sommerfeld_coefficient_mJ_per_K2_per_mol_of_atoms": 1.03, "density_g_per_cm3": 8.18, "volume_Å3_per_atom": 17.56, "magnetic_order": "none", "dimensions_of_bonding": 3, "is_polar": false, "nearest_neighbours_Å": {"Pd–Zn": 2.5, "Y–Zn": 2.77, "Mg–Pd": 2.82}, "neighbours": {"Y": "3 Zn (1 at 2.77 and 2 at 2.92 Å) and 10 Pd (2 at 3.06, 4 at 3.12 and 4 at 3.23 Å)", "Mg": "8 Pd at 2.82 Å [distorted cube]", "Pd1": "4 Zn at 2.50 Å, 4 Pd at 2.91 Å and 4 Y at 3.06 Å", "Pd2": "2 Zn at 2.56 Å (94° apart), 2 Mg at 2.82 Å, 4 Pd (1 at 2.91, 2 at 2.98 and 1 at 3.07 Å) and 4 Y (2 at 3.12 and 2 at 3.23 Å)", "Zn": "6 Pd (2 at 2.50 and 4 at 2.56 Å) and 3 Y (1 at 2.77 and 2 at 2.92 Å)"}, "shortest_distances_of_other_pairs_Å": {"Zn–Zn": 3.31, "Y–Mg": 3.56, "Y–Y": 3.76, "Mg–Mg": 3.76, "Mg–Zn": 3.85}, "lowest_mixture_of_other_formulas": [{"formula": "YPd2Zn", "space_group": "P6_3/mmc", "share_of_atoms": 0.8, "formation_energy_eV_per_atom": -0.82, "structure_is_by_analogy": true}, {"formula": "MgPd", "space_group": "Pm-3m", "share_of_atoms": 0.2, "formation_energy_eV_per_atom": -0.717, "structure_is_from": "the Materials Project"}], "energy_above_that_mixture_meV_per_atom": 75}, "structure": {"cell": {"a": 9.671, "c": 3.756}, "sites": [["Y", "4g", 0.1764, 0.6764, 0], ["Mg", "2a", 0, 0, 0], ["Pd", "2c", 0, 0.5, 0.5], ["Pd", "8j", 0.0684, 0.2069, 0.5], ["Zn", "4g", 0.3791, 0.8791, 0]], "relaxed_in": "r²SCAN", "before_relaxation": {"source": "a calculated one from the Alexandria database", "space_group": "P4/mbm", "cell": {"a": 9.764, "c": 3.78}, "sites": [["Y", "4g", 0.176, 0.676, 0], ["Mg", "2a", 0, 0, 0], ["Pd", "2c", 0, 0.5, 0.5], ["Pd", "8j", 0.0675, 0.2054, 0.5], ["Zn", "4g", 0.379, 0.879, 0]]}}, "notes_on_the_results": {"notes": ["The formation energy is relative to hcp Y (ferromagnetic in r²SCAN, unlike the real metal; the moments lower that metal by about 40 meV per Y atom), hcp Mg, fcc Pd (ferromagnetic in r²SCAN, unlike the real metal; the moments lower that metal by about 10 meV per Pd atom) and hcp Zn.", "No lower state came from starting with parallel spins."]}, "run_times": {"relaxation_and_ground_state": ["The learned potential PET-MAD, first guess at the structure, which DFT may not use (20 atoms): 13 s on 4 vCPUs (AMD EPYC).", "r²SCAN single point, 4 runs (20 atoms): from 24 s (90 k-points, light settings) to 54 s (24 k-points, spin-polarised) on 4 vCPUs (Intel Xeon), summing to 2.7 min.", "r²SCAN single point (20 atoms, 252 k-points): 20 s on 16 vCPUs (Intel Xeon).", "r²SCAN relaxation, 2 runs (20 atoms): 18 s (108 k-points, 4 steps) and 36 s (252 k-points, 5 steps) on 16 vCPUs (Intel Xeon).", "r²SCAN single point with band energies (20 atoms, 126 k-points, bands at 87 k-points): 27 s on 16 vCPUs (Intel Xeon).", "Together these used 39 vCPU-minutes."]}}